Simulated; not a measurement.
{"formula": "RbKAgF4", "space_group": "Cmcm", "property": "band gap", "method": {"name": "HSE06, without phonons or spin–orbit coupling", "program": "dft", "known_error": "We have no test on such magnets, and in our tests on 44 magnetic insulators of 3d metals HSE06 missed the measured gap by 0.7 eV on average."}, "notes": ["The least direct gap is taken within one spin.", "HSE06's band edges were sought on its k-mesh, at points where the ground state's bands lie at or near their edges, and where its own levels pointed to a narrower gap. So a place that symmetry doesn't fix is usually taken from those bands, and is only rough.", "Coordinates of k are in the reciprocal axes of the conventional cell.", "The remaining notes are on the crystal's structure and ground state.", "Without a U, r²SCAN can turn an insulating oxide or halide with moments into a metal.", "r²SCAN can give a metal moments that are too large, or that the real one lacks, and can choose the wrong order."], "caution": "Some of these results are doubtful; see the notes after them.", "structure": {"cell": {"a": 6.212, "b": 13.323, "c": 6.22}, "sites": [["Rb", "4c", 0, 0.107, 0.25], ["K", "4c", 0, 0.3876, 0.25], ["Ag", "4c", 0, 0.7462, 0.25], ["F", "4c", 0, 0.5844, 0.25], ["F", "4c", 0, 0.9065, 0.25], ["F", "8d", 0.25, 0.25, 0]], "relaxed_in": "r²SCAN", "starting_structure": "a calculated one from the Alexandria database"}, "values": {"band_gap_eV": 1.07, "gap_type": "indirect, but nearly direct", "valence_top_at": "near k = (0.17, 0.83, 0.06)", "conduction_bottom_at": "near k = (0.11, 1, 0.22)", "least_direct_gap_eV": 1.09, "least_direct_gap_at": "near k = (0.15, 1, 0.15)", "sizes_of_the_largest_moments_within_atomic_spheres_μB": {"Ag": 0.62, "F": 0.12}}, "ground_state": {"method": "r²SCAN", "program": "dft", "energy_above_hull_meV_per_atom": 30, "band_gap_eV": 0.0, "magnetic_order": "ferromagnetic", "kind_of_order_is_decided_in_this_method": false}, "notes_on_the_results": {"notes": ["At their nearest, the two edges' k-points lie 0.19 Å⁻¹ apart.", "Both edges belong to the minority spin.", "HSE06's state is the lower of two that were found with the d or f orbitals filled differently, by 2 meV per atom.", "The structure was relaxed as a metal's, since r²SCAN leaves it no gap.", "The remaining notes are on the crystal's structure and ground state.", "The magnetic order is undecided, since the lowest states are too close to rank with confidence."]}, "run_times": {"this_property": ["HSE06 single point with band energies (14 atoms, 72 k-points, bands at 11 k-points, spin-polarised): 36 s on 16 vCPUs (AMD EPYC).", "HSE06 single point with band energies, 3 runs (14 atoms, 72 k-points, spin-polarised): from 71 s (bands at 24 k-points) to 82 s (bands at 11 k-points) on 32 vCPUs (Intel Xeon), summing to 3.9 min.", "PBEsol+U single point, 2 runs (14 atoms, 3×3×3 k-mesh, spin-polarised): 11 to 13 s each on 4 vCPUs (Intel Xeon).", "PBEsol+U search for the lowest filling of the orbitals (14 atoms, 3×3×3 k-mesh, spin-polarised, light settings): 94 s on 4 vCPUs (Intel Xeon).", "Together these used 2.4 vCPU-hours."]}}